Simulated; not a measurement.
{"formula": "Zr4Ti3", "space_group": "P6_3/m", "property": "orbital make-up of the electronic states", "method": {"name": "r²SCAN, with Löwdin's projections of the states", "program": "our DFT code", "known_error": "In our tests on 61 crystals, our DFT code and VASP agreed within 0.05 eV on a centre and 1 point on a share nine times in ten, but another choice of orbitals often changes a share by 10 to 60% of itself, and typically moves a centre by 0.1 eV, or by 0.3 for an early metal's d and 0.7 for a metal's p."}, "notes": ["Our DFT code projects the states on free atoms' orbitals, made orthogonal by Löwdin's method, and our own script averages over energy, so counts and shares are approximate.", "A shell's centre is the mean energy of the middle 80% of its filled states, over all its element's atoms, and its marks are the means around their 10% and 90% points. Its count includes its share of the bonds, so a formally empty shell has one too.", "Energies are from the Fermi level, and states are counted down to −17 eV. A shell may have gaps between its marks, so its centre is a mean and needn't be a level. Weight in a distant band can pull a mark far out, and the centre too.", "Densities of states are of both spins, and are converged to about 5%, except beside narrow peaks and in dips. Those at the Fermi level are averaged over about 0.1 eV, so beside a steep edge they take in its tail.", "The rest of the states lies in shells that aren't named, such as most elements' outer s, or in no orbital, as between the atoms. Most metals' empty p shells aren't projected on, so their neighbours' counts and shares take in part of that weight."], "values": {"filled_shells": {"Zr 4d": {"electrons_per_atom": 3.2, "centre_eV": -1.6, "lower_mark_eV": -2.9, "upper_mark_eV": -0.5}, "Ti 3d": {"electrons_per_atom": 2.8, "centre_eV": -1.31, "lower_mark_eV": -2.6, "upper_mark_eV": -0.4}}, "states_at_the_fermi_level_per_eV_per_atom": 0.99, "mean_states_per_eV_per_atom_in_ranges_from_the_fermi_level": {"−1.5 to 0 eV": 1.2, "−0.3 to 0 eV": 0.65, "0 to 0.3 eV": 1.45, "0 to 1.5 eV": 1.8}, "shares_at_the_fermi_level_percent": {"Ti 3d": 50, "Zr 4d": 40, "the rest": 9}, "states_at_the_fermi_level_per_eV_per_atom_of_its_element": {"Zr 4d": 0.7, "Ti 3d": 1.16}}, "structure": {"cell": {"a": 8.267, "c": 4.924}, "sites": [["Zr", "2c", "1/3", "2/3", 0.25], ["Zr", "6h", 0.045, 0.2479, 0.25], ["Ti", "6h", 0.4884, 0.3914, 0.25]], "relaxed_in": "r²SCAN", "starting_structure": "a calculated one from the Open Quantum Materials Database"}, "ground_state": {"method": "r²SCAN", "program": "our DFT code", "energy_above_hull_meV_per_atom": 53, "magnetic_order": "none"}, "notes_on_the_results": {"notes": ["Within 1.5 eV of the Fermi level the density of states, per eV and atom and averaged over about 0.1 eV, is highest (2.22) at +1.10 eV. Within 1.5 eV of the Fermi level it is lowest (0.54) at −0.25 eV."]}, "run_times": {"this_property": ["Our DFT code, r²SCAN single point with density of states (14 atoms, 175 k-points, 1,053-point k-mesh for the density of states): 27 s on 16 vCPUs (AMD EPYC)."]}}